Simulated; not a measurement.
{"formula": "SnO", "space_group": "Pmn2_1", "property": "Seebeck coefficient against doping and temperature", "of": {"carriers": "electrons"}, "method": {"name": "Boltzmann equation at a constant relaxation time, on HSE06's bands with spin–orbit coupling, as our own script fitted them to its levels and r²SCAN's", "program": "The DFT code and BoltzTraP2 26.3.1"}, "notes": ["BoltzTraP2 interpolated the bands from 534 k-points that symmetry leaves distinct, and misses further points near the edges by about 1 meV.", "Each mass is that of one parabolic band with as many electrons and the same conductivity or Seebeck coefficient.", "The values without an axis are for grains of all orientations side by side.", "While one sign of carrier conducts, the coefficient depends on how the relaxation time changes with energy, and not on its length. The second set of values has scattering in proportion to the density of states, which in doped crystals missed measurements by more, nearly always falling short, and sometimes had the wrong sign.", "Doping only moves the Fermi level in the static crystal's bands, which is crude at 10²¹ per cm³. Phonon drag and polarons are left out, and whether the crystal can be so doped or so heated isn't calculated.", "The remaining notes are on the crystal's structure and ground state.", "A real form can lie above another if it is made at high pressure or temperature. DFT can also misrank two forms, as r²SCAN puts rutile above anatase, and hcp Co above bcc.", "The gap in r²SCAN+rVV10 is typically 20 to 30% too narrow, by our tests."], "caution": "Some of these results are doubtful; see the notes after them.", "values": {"net_doping_per_cm3": [1e+18, 1e+19, 1e+20, 1e+21], "seebeck_coefficient_microvolt_per_K": {"300 K": [-381, -194, -76, -39], "600 K": [-494, -301, -149, -74], "900 K": [-580, -385, -215, -106]}, "seebeck_coefficient_with_scattering_by_density_of_states_microvolt_per_K": {"300 K": [-327, -145, -24, 3], "600 K": [-415, -222, -63, -4], "900 K": [-475, -279, -105, -17]}, "seebeck_coefficient_by_axis_microvolt_per_K": {"a": {"300 K": [-381, -194, -77, -30], "600 K": [-493, -300, -147, -61], "900 K": [-574, -379, -206, -91]}, "b": {"300 K": [-381, -193, -75, -47], "600 K": [-492, -300, -147, -87], "900 K": [-582, -387, -218, -120]}, "c": {"300 K": [-380, -193, -76, -54], "600 K": [-499, -307, -162, -95], "900 K": [-602, -408, -243, -128]}}, "conductivity_over_relaxation_time_1e18_per_ohm_m_s": {"300 K": [0.082, 0.81, 7.5, 59], "600 K": [0.078, 0.77, 7.3, 57], "900 K": [0.072, 0.72, 6.9, 54]}, "conductivity_over_relaxation_time_by_axis_1e18_per_ohm_m_s": {"a": {"300 K": [0.15, 1.5, 14, 100], "600 K": [0.14, 1.4, 14, 94], "900 K": [0.13, 1.3, 12, 87]}, "b": {"300 K": [0.059, 0.59, 5.4, 42], "600 K": [0.056, 0.56, 5.2, 42], "900 K": [0.052, 0.52, 4.9, 41]}, "c": {"300 K": [0.034, 0.33, 3.1, 36], "600 K": [0.032, 0.32, 3.1, 34], "900 K": [0.032, 0.32, 3.2, 33]}}, "fermi_level_above_the_conduction_band_bottom_eV": {"300 K": [-0.05, 0.02, 0.17, 0.45], "600 K": [-0.16, -0.03, 0.14, 0.43], "900 K": [-0.3, -0.11, 0.1, 0.41]}, "conductivity_mass_in_electron_masses": {"300 K": [0.34, 0.35, 0.37, 0.48], "600 K": [0.36, 0.37, 0.39, 0.5], "900 K": [0.39, 0.39, 0.41, 0.52]}, "seebeck_mass_in_electron_masses": {"300 K": [0.42, 0.42, 0.57, 1.3], "600 K": [0.5, 0.51, 0.65, 1.3], "900 K": [0.65, 0.67, 0.78, 1.3]}, "highest_power_factor_over_relaxation_time_1e10_W_per_m_K2_s": {"300 K": 9.1, "600 K": 31, "900 K": 60}, "doping_at_that_power_factor_per_cm3": {"300 K": 8e+20, "600 K": 1e+21, "900 K": 1e+21}, "seebeck_coefficient_at_that_power_factor_microvolt_per_K": {"300 K": -43, "600 K": -74, "900 K": -106}, "with_a_coefficient_of_at_least_100_microvolt_per_K": {"highest_power_factor_over_relaxation_time_1e10_W_per_m_K2_s": {"300 K": 3.6, "600 K": 26}, "doping_at_that_power_factor_per_cm3": {"300 K": 4e+19, "600 K": 4e+20}, "seebeck_coefficient_at_that_power_factor_microvolt_per_K": {"300 K": -102, "600 K": -101}}, "gap_of_these_bands_eV": 2.0}, "structure": {"cell": {"a": 3.303, "b": 5.757, "c": 4.001}, "sites": [["Sn", "2a", 0, 0.2295, 0], ["O", "2a", 0, 0.8936, 0.2156]], "relaxed_in": "r²SCAN+rVV10", "starting_structure": "a calculated one from the Materials Project"}, "ground_state": {"method": "r²SCAN+rVV10", "program": "dft", "energy_above_hull_meV_per_atom": 130, "magnetic_order": "none"}, "notes_on_the_results": {"notes": ["The bands are r²SCAN's, corrected by a fit to HSE06's own levels at 72 k-points. Near the edges the fit misses a point that is left out of it by about 1 meV, on average.", "The bands have a gap of 2.00 eV, against a gap of 1.62 eV in r²SCAN with spin–orbit coupling.", "Within 0.3 eV of their bottom, the conduction bands have minima at a point near k = (0.4, 0.5, 0) (2 valleys, in one spin–orbit branch) and at a point near k = (0.4, 0.5, 0) (2 valleys, in one spin–orbit branch, 0.15 eV higher). Here k is in the reciprocal axes of the conventional cell. Valleys with a barrier of under 15 meV between them count as one. Where the coupling parts the spins, a valley that is named for a point may lie beside it.", "The highest power factor is sought among the dopings of 10¹⁷ to 10²¹ per cm³ that give the coefficient the carriers' own sign, and leave the Fermi level within 0.5 eV of the gap. At 600 and 900 K it is still rising at one of those limits. At 300 and 600 K its coefficient is under 100 μV/K in size, so the carriers' own conduction of heat would leave a poor thermoelectric.", "The remaining notes are on the crystal's structure and ground state.", "Another structure of this formula, a measured one (COD 1100021) in space group P4/nmm, lies 91 meV per atom below the crystal."], "on_the_method": {"known_error": "In our only tests with gaps over 1 eV in r²SCAN, on three oxides and TiCoSb, whose gaps reach 2.2 eV, it fell short of all 14 measured coefficients, typically by a third."}}, "run_times": {"this_property": ["r²SCAN single point, 2 runs (4 atoms): 3 s (120 k-points) and 7 s (490 k-points) on 4 vCPUs (Intel Xeon 6975P-C).", "r²SCAN single point with band energies, 3 runs (4 atoms, 120 k-points): from 3 s (bands at 20 k-points) to 8 s (bands at 151 k-points) on 4 vCPUs, summing to 15 s.", "r²SCAN+SOC single point with band energies, 6 runs (4 atoms, 120 k-points): from 7 s (bands at 6 k-points) to 22 s (bands at 96 k-points) on 4 vCPUs, summing to 83 s.", "r²SCAN+SOC single point with band energies, 2 runs (4 atoms, 120 k-points): 14 s (bands at 227 k-points) and 18 s (bands at 196 k-points) on 16 vCPUs (AMD EPYC).", "Gaussian-process model of a hybrid's correction to the bands, 3 runs: 1 to 2 s each on 4 vCPUs (AMD EPYC), summing to 5 s.", "HSE06+SOC single point with band energies, 2 runs (4 atoms, 90 k-points, light settings): 45 s (bands at 20 k-points) and 50 s (bands at 28 k-points) on 16 vCPUs (AMD EPYC).", "BoltzTraP2, band interpolation and Boltzmann transport (4 atoms, 8 bands, 534 irreducible k-points): 35 s on 4 vCPUs (AMD EPYC).", "BoltzTraP2, band interpolation and search for valleys (4 atoms, 8 bands, 534 irreducible k-points): 30 s on 4 vCPUs (AMD EPYC).", "Together these used 46 vCPU-minutes."]}}